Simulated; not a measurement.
{"formula": "ZrTi7N8", "space_group": "Fm-3m", "property": "Raman spectrum", "method": {"name": "harmonic modes at Γ, from force constants by perturbation theory in r²SCAN", "program": "The DFT code, with our own scripts for the modes and their symmetries", "known_error": "In our tests on 8 metals, half of 23 measured Raman lines were met within 2.1%, but three were 13 to 15% off."}, "notes": ["Only a few kinds of bond are examined in naming a mode's motion, so it may also stretch others.", "The lines' areas aren't calculated.", "The k-points can move a metal's low modes far: in our tests a denser mesh raised one by half in one metal, and made a large imaginary one real in another."], "caution": "Some of these results are doubtful; see the notes after them.", "values": {"lines_allowed_by_symmetry": 4, "strongest_line_cm-1": null, "strongest_line_percent_of_area": null, "strongest_line_efficiency_1e-9_per_cm_per_sr": null, "total_efficiency_1e-9_per_cm_per_sr": null, "lines": [{"frequency_cm-1": 501, "symmetry": "T2g", "kinetic_energy_and_motion": "N 100%; stretches Ti–N"}, {"frequency_cm-1": 560, "symmetry": "T2g", "kinetic_energy_and_motion": "N 100%; stretches Ti–N"}, {"frequency_cm-1": 610, "symmetry": "Eg", "kinetic_energy_and_motion": "N 100%; stretches Zr–N and Ti–N"}, {"frequency_cm-1": 662, "symmetry": "A1g", "kinetic_energy_and_motion": "N 100%; stretches Zr–N and Ti–N"}], "optical_modes_by_where_symmetry_allows_them": {"Raman": "A1g + Eg + 2T2g", "infrared": "7T1u", "neither Raman nor infrared": "A2u + Eu + T1g + 3T2u"}}, "structure": {"cell": {"a": 8.569}, "sites": [["Zr", "4a", 0, 0, 0], ["Ti", "4b", 0.5, 0.5, 0.5], ["Ti", "24d", 0, 0.25, 0.25], ["N", "8c", 0.25, 0.25, 0.25], ["N", "24e", 0.2561, 0, 0]], "relaxed_in": "r²SCAN", "starting_structure": "an ordered model of a disordered alloy, made by putting other elements into a structure from the Materials Project or the Crystallography Open Database and relaxing it with the learned potential PET-OMat"}, "ground_state": {"method": "r²SCAN", "program": "dft", "energy_above_hull_meV_per_atom": 33, "magnetic_order": "none"}, "notes_on_the_results": {"notes": ["In r²SCAN the crystal has no gap, so any laser would be in resonance.", "A separate calculation of its harmonic spectrum, by frozen waves, found no imaginary mode at its own wavevectors."]}, "run_times": {"this_property": ["r²SCAN DFPT Γ-point phonons with their ground state (16 atoms, 8×8×8 k-mesh): 17 min on 16 vCPUs (AMD EPYC)."]}}